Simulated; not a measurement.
{"formula": "Fe5Al3B2", "space_group": "P4/mbm", "property": "relaxed structure and formation energy", "method": {"name": "r²SCAN", "program": "dft", "known_error": "On magnetic metals in our tests, it missed measured formation enthalpies by 0.08 eV per atom and volumes by 2% on average. Its competing phases and elements may have used one too. Put on one zero, their energies agreed within 0.13 meV per atom in nine of ten, but about one magnetic run in fifty ended in another state."}, "notes": ["A learned potential took the relaxation's first steps, and DFT finished it. No distortion of lower symmetry was looked for, except any that an order of spins or orbitals brings, so the crystal may be unstable against one.", "The hull is built from a list of measured and predicted phases of these elements, in the same method. Most of those were relaxed by a learned potential and then loosely by DFT, which in a few left the potential's cell as it was.", "In our tests the cohesive energies of 22 transition metals missed by 0.4 eV per atom on average, and a compound carries its elements' errors in proportion.", "The states at the Fermi level are averaged over about 0.1 eV.", "A label such as Fe1 counts that element's sites, in the structure's order.", "The formation energy is relative to ferromagnetic bcc Fe, fcc Al and α-rhombohedral B.", "Our list of phases has no other structure of this formula, so none was compared.", "r²SCAN puts the magnetic metals Cr, Fe and Co too low in energy beside many of their compounds, so one that has been made can seem unstable, most of all where that element is among its competing phases. In our tests, the formation energies of CoSb, Co₂P, Zr₂Co, HfCo₂, FeGe, FeSi and Cr₃Si lay about 0.1 to 0.2 eV per atom above measured ones, but those of Pt's alloys with Cr or Fe (CrPt₃, FePt, FePt₃ and Fe₃Pt) lay about as far below.", "r²SCAN can give a metal moments that are too large, or that the real one lacks, and can choose the wrong order."], "values": {"formation_energy_eV_per_atom": -0.162, "energy_above_hull_meV_per_atom": 114, "cohesive_energy_eV_per_atom": 4.81, "band_gap_eV": 0.0, "states_at_fermi_level_per_eV_per_atom": 0.43, "unenhanced_sommerfeld_coefficient_mJ_per_K2_per_mol_of_atoms": 1.02, "density_g_per_cm3": 5.9, "volume_Å3_per_atom": 10.74, "magnetic_order": "antiferromagnetic", "kind_of_order_is_decided_in_this_method": true, "net_moment_μB_per_formula_unit": 0.0, "dimensions_of_bonding": 3, "is_polar": false, "nearest_neighbours_Å": {"Fe–B": 2.04, "Al–B": 2.43, "Fe–Al": 2.44}, "neighbours": {"Fe1": "4 B at 2.09 Å, 6 Fe (4 at 2.51 and 2 at 2.87 Å) and 4 Al at 2.60 Å", "Fe2": "2 B at 2.04 Å (89° apart), 6 Al (2 at 2.44, 2 at 2.67 and 2 at 2.71 Å) and 6 Fe at 2.51 to 2.87 Å", "Al1": "8 Fe at 2.44 Å [cube]", "Al2": "3 B (1 at 2.43 and 2 at 2.65 Å), 10 Fe (2 at 2.60, 4 at 2.67 and 4 at 2.71 Å) and 2 Al at 2.87 Å", "B": "6 Fe (4 at 2.04 and 2 at 2.09 Å) and 3 Al (1 at 2.43 and 2 at 2.65 Å)"}, "lowest_mixture_of_other_formulas": [{"formula": "Fe2AlB2", "space_group": "Pbam", "share_of_atoms": 0.5, "formation_energy_eV_per_atom": -0.319, "structure_is_from": "our own calculations"}, {"formula": "Fe2Al", "space_group": "P-3m1", "share_of_atoms": 0.36, "formation_energy_eV_per_atom": -0.227, "structure_is_from": "Alexandria"}, {"formula": "Fe3Al4", "space_group": "C2/m", "share_of_atoms": 0.14, "formation_energy_eV_per_atom": -0.251, "structure_is_by_analogy": true}], "energy_above_that_mixture_meV_per_atom": 114}, "structure": {"cell": {"a": 8.658, "c": 2.866}, "sites": [["Fe", "2c", 0, 0.5, 0.5], ["Fe", "8j", 0.0664, 0.2182, 0.5], ["Al", "2a", 0, 0, 0], ["Al", "4g", 0.1773, 0.6773, 0], ["B", "4g", 0.3761, 0.8761, 0]], "relaxed_in": "r²SCAN", "before_relaxation": {"source": "a calculated one from the Alexandria database", "space_group": "P4/mbm", "cell": {"a": 8.637, "c": 2.799}, "sites": [["Fe", "2c", 0, 0.5, 0.5], ["Fe", "8j", 0.0695, 0.2167, 0.5], ["Al", "2a", 0, 0, 0], ["Al", "4g", 0.1753, 0.6753, 0], ["B", "4g", 0.3763, 0.8763, 0]]}}, "run_times": {"relaxation_and_ground_state": ["The learned potential PET-OMat, first guess at the structure, which DFT may not use (20 atoms): 9 s on 4 vCPUs (AMD EPYC).", "r²SCAN single point (20 atoms, 40 k-points, spin-polarised): 4.1 min on 4 vCPUs (Intel Xeon 6975P-C).", "r²SCAN single point, 5 runs (spin-polarised, light settings): from 1.9 min to 4.6 min (both of those: 40 atoms, 128 k-points) on 16 vCPUs, summing to 14 min.", "r²SCAN relaxation, 3 runs (spin-polarised): from 51 s (40 atoms, 90 k-points, 6 steps) to 2.5 min (40 atoms, 90 k-points, 7 steps) on 4 vCPUs, summing to 5.3 min.", "r²SCAN relaxation, 2 runs (spin-polarised): 41 s (40 atoms, 72 k-points, 7 steps) and 2.1 min (20 atoms, 162 k-points, 12 steps) on 16 vCPUs (AMD EPYC).", "r²SCAN single point, 28 runs: from 7 s (20 atoms, 224 k-points, light settings) to 6.1 min (20 atoms, 224 k-points, spin-polarised, light settings) on 4 vCPUs, summing to 32 min.", "r²SCAN single point, 65 runs (spin-polarised): from 10 s to 94 s (both of those: 20 atoms, 224 k-points, light settings) on 16 vCPUs, summing to 29 min.", "r²SCAN single point, with its SCF unconverged, 2 runs (40 atoms, 128 k-points, spin-polarised, light settings): 6.7 to 14 min each on 4 vCPUs.", "r²SCAN single point with band energies (40 atoms, 192 k-points, bands at 77 k-points, spin-polarised): 82 s on 16 vCPUs (AMD EPYC).", "Together these used 17 vCPU-hours."]}}